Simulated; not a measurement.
{"material": "amorphous SiO₂/largely crystalline HfO₂ with an oxide layer of 50% Ga and 50% In, at 10.9×10¹⁴ cations/cm²", "family": "thinner and thicker dipole layers between amorphous silica and largely crystalline hafnia", "design": {"dopant": "In", "codopant": "Ga", "share": 50, "cations": 12}, "added_cations_1e14_per_cm2": {"Ga": 5.44, "In": 5.44}, "method": "Learned potentials made this structure. NEP89 quenched the two films, and PET-MAD relaxed them, and then, with every mass set to 25 u, melted the middle of the stack at 5000 K, held it at 3200 K for 4.5 ps, cooled it to 1400 K in 9 ps and then to 100 K, and relaxed it. r²SCAN at 500 eV (PAW, Γ point, dipole correction) then relaxed it for up to 12 steps, towards 0.12 eV/Å. Atoms tagged 0 stayed where the potentials put them, and those tagged 2 moved as one body. The undoped stacks' and crystalline oxides' values were calculated beforehand in the DFT code, with the same PAW files. A threshold shift is the vacuum step of a blank, which is the same stack with a layer of HfO₂, less this stack's. The blank's layer has as many cations as this one. What HSE06 adds to the blank is taken from a blank with eight. No cell was tested for whether bonds still join the silica to the hafnia.", "check_against_measurements": "At this dose the method failed its check. With La, Al and Y, mean shifts from the blank were 0.37 V off, where predicting no shift gives 0.29, though the three came out in the measured order. From the stack with no layer, which wasn't the check's zero, they were 0.20 V off. The measured values were interpolated or scaled from other doses, and the other elements and quantities are unchecked at this one. No measured shift was compared for Ga. No measured shift was compared for In.", "limits": "There is no silicon channel, gate metal or fixed charge, and the layer was put at the interface by hand. The potentials have no explicit long-range electrostatics. PET-MAD's energies favour large dipoles more than r²SCAN's do, so it probably exaggerates differences between layers. The slab's free faces can set its gap. The melt's height is fixed by an assumed volume for each oxide, which the added thickness mostly repeats.", "note": "This is one small glass. Its step scatters from glass to glass by 0.6 to 1.2 V, depending on the layer, so only the mean of many is a prediction. A state's shares are as the DFT code divides it among the atoms, and another division would give other shares.", "zero_of_the_shifts": "The blank only adds HfO₂ to HfO₂, which should shift nothing, yet its vacuum step lies 0.41 ± 0.05 V from that of the stack with no layer, for an unknown cause. So the zero of these shifts is unsure by about that much, and those from the blank were mostly more negative than the measured ones. This layer's mean shift is negative from the blank and positive from the stack with no layer, so the calculation doesn't show which way it moves a threshold.", "threshold_shift_of_all_cells_V": {"mean": -0.045, "standard_error": 0.074, "cells": 126, "mean_from_the_stack_with_no_layer": 0.359}, "r2SCAN": {"vacuum_step_hafnia_less_silica_eV": -2.886, "slab_gap_eV": 2.668, "highest_filled_state_shares": {"O": 0.96, "Si": 0.03, "Hf": 0.0, "In": 0.0, "Ga": 0.01}, "lowest_empty_state_shares": {"O": 0.57, "Si": 0.02, "Hf": 0.09, "In": 0.24, "Ga": 0.08}, "threshold_shift_V": 1.817, "largest_force_left_eV_per_angstrom": 0.081, "dopants": {"Ga": {"effective_coordination_number": 4.23, "oxygen_bond_angstrom": 1.875, "share_of_its_oxygens_on_Si": 0.35, "share_of_its_oxygens_on_Hf": 0.45}, "In": {"effective_coordination_number": 4.51, "oxygen_bond_angstrom": 2.097, "share_of_its_oxygens_on_Si": 0.48, "share_of_its_oxygens_on_Hf": 0.57}}, "Si_O_Si_bridges": 39, "oxygens_on_one_Si": 18, "O_O_bonds": 0}, "HSE06_on_that_structure": {"vacuum_step_hafnia_less_silica_eV": -3.013, "slab_gap_eV": 3.81}, "structure_from_the_learned_potentials": {"cell_angstrom": [10.5, 10.5, 30.0], "elements": "O O Si O Si O Si O O O O Si O Si O O Si O O O O O O Si O O O O Si O O O Si Si Si O O Si O O Si O Si O O Si Si O O Si O Si Si O Si Si O O O O O O O O O O O Si O O Si Si O O Hf Hf O O O Hf Hf O O O O Hf Hf O Hf O Hf Hf O O O O O O O Hf Hf O O O O O O O O O Hf Hf O O O Hf Hf O O Hf O Hf O O O O Hf O Hf Hf O Hf Hf O O O O O Hf O Hf O O O In O In O O O O O Ga O Ga O O In O O In O O O O Ga Ga Ga Ga In O O In O", "tags": "000011001110110101010000001100001000010110110011101011110100011001001010111221221112122122212111212211112111122112121222212221112221122212121221111111111111111111111111111111", "positions_angstrom": [[2.664, 7.051, 7.553], [5.564, 3.476, 8.024], [6.219, 0.589, 7.054], [2.446, 10.055, 8.964], [3.271, 8.361, 14.024], [5.72, 1.273, 10.391], [6.163, 3.412, 6.524], [1.375, 8.033, 5.52], [5.998, 0.074, 12.843], [7.129, 6.33, 10.284], [9.824, 9.895, 15.834], [8.824, 4.387, 7.342], [2.542, 4.082, 12.08], [4.179, 3.809, 11.952], [7.292, 1.156, 8.166], [1.319, 8.124, 10.159], [5.41, 6.345, 6.03], [3.983, 7.058, 9.973], [6.736, 7.254, 5.721], [8.978, 10.447, 13.384], [0.376, 8.959, 7.772], [8.032, 5.595, 8.022], [9.531, 3.603, 8.582], [0.558, 3.048, 8.604], [3.46, 4.846, 8.603], [6.916, 9.828, 6.32], [1.752, 8.311, 14.779], [8.397, 1.909, 10.536], [0.179, 8.973, 6.173], [4.008, 6.889, 5.336], [3.392, 2.081, 8.625], [5.607, 4.732, 5.707], [1.126, 4.181, 11.244], [7.649, 8.38, 6.512], [3.836, 6.4, 8.48], [9.908, 4.815, 6.201], [5.872, 1.86, 6.057], [9.414, 0.604, 14.76], [5.21, 6.528, 7.629], [9.573, 7.009, 9.603], [7.228, 2.508, 16.186], [7.77, 8.082, 8.122], [4.302, 7.962, 11.295], [0.02, 10.357, 10.036], [9.162, 8.438, 5.874], [3.307, 0.58, 8.002], [8.064, 6.792, 9.088], [7.311, 10.047, 10.537], [10.413, 4.097, 12.296], [0.934, 4.253, 6.096], [4.173, 2.625, 13.115], [4.21, 3.451, 8.888], [7.236, 1.144, 9.778], [5.081, 4.99, 12.49], [0.989, 9.405, 9.214], [5.811, 10.377, 11.271], [0.987, 2.714, 5.474], [4.554, 3.487, 10.456], [1.383, 4.032, 7.625], [1.86, 5.415, 5.463], [4.829, 0.07, 7.75], [1.125, 5.568, 10.426], [8.302, 1.619, 15.356], [2.594, 0.757, 6.547], [7.766, 3.491, 6.542], [7.756, 5.557, 13.174], [0.278, 0.039, 5.667], [2.464, 6.873, 5.933], [5.648, 7.659, 12.11], [0.528, 1.597, 7.856], [0.316, 6.96, 10.616], [1.073, 1.298, 6.326], [2.458, 2.271, 18.727], [10.24, 7.08, 17.12], [0.771, 6.935, 18.9], [2.55, 8.721, 24.243], [1.08, 8.724, 22.849], [2.478, 0.136, 20.507], [9.05, 8.732, 22.642], [2.552, 1.719, 24.242], [1.015, 10.419, 19.159], [10.182, 10.422, 21.012], [10.152, 7.034, 20.794], [1.404, 10.472, 24.664], [2.114, 8.341, 19.534], [2.551, 5.217, 24.24], [10.468, 3.47, 23.127], [2.02, 5.47, 19.695], [7.805, 5.223, 24.227], [3.849, 6.97, 24.613], [5.214, 6.972, 23.137], [3.721, 1.748, 20.511], [3.848, 10.47, 24.618], [7.572, 7.176, 20.754], [1.813, 10.303, 17.349], [10.148, 8.917, 18.88], [9.051, 1.722, 22.645], [10.262, 3.433, 21.076], [1.083, 5.22, 22.844], [5.212, 10.471, 23.14], [3.731, 5.022, 20.584], [7.119, 5.447, 19.099], [4.929, 0.072, 21.074], [4.414, 4.489, 18.711], [3.797, 8.725, 22.657], [10.111, 5.065, 19.029], [4.352, 7.621, 14.952], [5.054, 3.418, 20.972], [5.002, 1.508, 18.806], [6.326, 8.723, 22.844], [5.215, 3.471, 23.137], [1.038, 3.575, 19.561], [2.951, 1.643, 15.467], [6.328, 1.72, 22.85], [0.406, 1.276, 14.646], [10.47, 6.972, 23.126], [3.749, 8.897, 20.561], [9.101, 6.975, 24.595], [6.658, 10.47, 24.662], [7.803, 8.723, 24.229], [9.054, 5.224, 22.642], [8.822, 8.764, 20.446], [1.404, 3.472, 24.664], [9.1, 10.474, 24.605], [3.8, 1.718, 22.656], [10.425, 1.732, 19.104], [0.961, 6.581, 15.56], [5.166, 8.896, 19.167], [7.806, 1.72, 24.233], [10.466, 10.474, 23.13], [3.848, 3.467, 24.613], [6.322, 10.38, 18.538], [9.006, 1.707, 20.55], [6.328, 5.223, 22.843], [6.659, 3.475, 24.658], [1.407, 6.969, 24.658], [4.664, 6.904, 20.795], [9.099, 3.473, 24.598], [1.666, 10.458, 15.443], [3.8, 5.218, 22.656], [8.678, 5.335, 20.461], [1.082, 1.723, 22.848], [6.66, 6.974, 24.656], [7.596, 8.506, 18.598], [2.769, 3.519, 14.441], [5.697, 2.001, 15.812], [4.884, 0.988, 14.215], [3.376, 9.994, 14.24], [4.521, 9.512, 10.832], [1.718, 5.166, 14.559], [2.139, 6.34, 17.237], [3.864, 4.183, 16.139], [5.669, 7.993, 16.158], [6.18, 9.712, 16.657], [9.622, 5.596, 12.943], [7.33, 2.131, 17.788], [1.098, 2.995, 10.128], [8.735, 8.457, 16.853], [7.349, 7.278, 15.744], [7.857, 3.357, 20.461], [6.317, 3.515, 19.08], [2.48, 3.367, 20.987], [3.134, 7.914, 12.481], [7.763, 0.163, 20.005], [10.284, 7.079, 12.139], [6.464, 6.065, 11.94], [3.855, 5.618, 17.272], [6.253, 7.136, 19.231], [7.838, 5.62, 15.066], [9.238, 0.27, 11.459], [7.385, 4.094, 15.936], [9.673, 5.918, 14.795], [3.898, 2.396, 17.195], [5.19, 6.856, 17.558]]}, "structure_after_r2SCAN": {"cell_angstrom": [10.5, 10.5, 30.0], "elements": "O O Si O Si O Si O O O O Si O Si O O Si O O O O O O Si O O O O Si O O O Si Si Si O O Si O O Si O Si O O Si Si O O Si O Si Si O Si Si O O O O O O O O O O O Si O O Si Si O O Hf Hf O O O Hf Hf O O O O Hf Hf O Hf O Hf Hf O O O O O O O Hf Hf O O O O O O O O O Hf Hf O O O Hf Hf O O Hf O Hf O O O O Hf O Hf Hf O Hf Hf O O O O O Hf O Hf O O O In O In O O O O O Ga O Ga O O In O O In O O O O Ga Ga Ga Ga In O O In O", "tags": "000011001110110101010000001100001000010110110011101011110100011001001010111221221112122122212111212211112111122112121222212221112221122212121221111111111111111111111111111111", "positions_angstrom": [[2.664, 7.051, 7.553], [5.564, 3.476, 8.024], [6.219, 0.589, 7.054], [2.446, 10.055, 8.964], [3.287, 8.41, 13.985], [5.727, 1.284, 10.388], [6.163, 3.412, 6.524], [1.375, 8.033, 5.52], [6.038, 0.065, 12.807], [7.126, 6.343, 10.278], [9.857, 9.986, 15.809], [8.824, 4.387, 7.342], [2.561, 4.085, 12.055], [4.207, 3.845, 11.927], [7.292, 1.156, 8.166], [1.328, 8.115, 10.149], [5.41, 6.345, 6.03], [3.994, 7.052, 9.974], [6.736, 7.254, 5.721], [8.977, 10.385, 13.361], [0.376, 8.959, 7.772], [8.032, 5.595, 8.022], [9.531, 3.603, 8.582], [0.558, 3.048, 8.604], [3.46, 4.846, 8.603], [6.916, 9.828, 6.32], [1.765, 8.377, 14.723], [8.402, 1.888, 10.55], [0.179, 8.973, 6.173], [4.008, 6.889, 5.336], [3.392, 2.081, 8.625], [5.607, 4.732, 5.707], [1.136, 4.175, 11.229], [7.649, 8.38, 6.512], [3.836, 6.4, 8.48], [9.908, 4.815, 6.201], [5.872, 1.86, 6.057], [9.437, 0.636, 14.68], [5.21, 6.528, 7.629], [9.567, 7.012, 9.616], [7.262, 2.518, 16.118], [7.77, 8.082, 8.122], [4.317, 7.974, 11.275], [0.044, 10.349, 10.052], [9.162, 8.438, 5.874], [3.307, 0.58, 8.002], [8.065, 6.794, 9.078], [7.305, 10.034, 10.494], [10.447, 4.079, 12.307], [0.934, 4.253, 6.096], [4.222, 2.667, 13.087], [4.21, 3.451, 8.888], [7.237, 1.152, 9.77], [5.071, 5.045, 12.484], [0.996, 9.398, 9.205], [5.817, 10.373, 11.237], [0.987, 2.714, 5.474], [4.595, 3.506, 10.445], [1.383, 4.032, 7.625], [1.86, 5.415, 5.463], [4.829, 0.07, 7.75], [1.118, 5.561, 10.417], [8.336, 1.683, 15.244], [2.594, 0.757, 6.547], [7.766, 3.491, 6.542], [7.766, 5.547, 13.156], [0.278, 0.039, 5.667], [2.464, 6.873, 5.933], [5.668, 7.696, 12.097], [0.528, 1.597, 7.856], [0.321, 6.96, 10.609], [1.073, 1.298, 6.326], [2.525, 2.336, 18.642], [10.269, 7.147, 17.049], [0.834, 6.994, 18.8], [2.608, 8.781, 24.144], [1.138, 8.784, 22.75], [2.547, 0.2, 20.407], [9.109, 8.792, 22.543], [2.61, 1.779, 24.143], [1.072, 10.46, 19.076], [10.243, 10.48, 20.924], [10.216, 7.086, 20.711], [1.463, 10.532, 24.565], [2.165, 8.415, 19.444], [2.609, 5.277, 24.141], [10.526, 3.53, 23.028], [2.085, 5.541, 19.615], [7.863, 5.283, 24.128], [3.907, 7.03, 24.514], [5.272, 7.032, 23.038], [3.784, 1.81, 20.409], [3.906, 10.53, 24.519], [7.639, 7.223, 20.674], [1.852, 10.368, 17.265], [10.203, 8.968, 18.8], [9.109, 1.782, 22.546], [10.319, 3.498, 20.978], [1.141, 5.28, 22.745], [5.27, 10.531, 23.041], [3.797, 5.09, 20.48], [7.178, 5.504, 19.014], [4.993, 0.138, 20.979], [4.469, 4.545, 18.612], [3.855, 8.785, 22.558], [10.174, 5.123, 18.934], [4.351, 7.672, 14.936], [5.119, 3.482, 20.872], [5.051, 1.552, 18.71], [6.384, 8.783, 22.745], [5.273, 3.53, 23.038], [1.109, 3.637, 19.472], [2.948, 1.699, 15.4], [6.387, 1.78, 22.751], [0.421, 1.306, 14.514], [10.528, 7.032, 23.027], [3.81, 8.97, 20.457], [9.16, 7.035, 24.496], [6.716, 10.529, 24.563], [7.862, 8.783, 24.13], [9.112, 5.284, 22.543], [8.881, 8.818, 20.357], [1.462, 3.532, 24.565], [9.158, 10.534, 24.506], [3.859, 1.778, 22.557], [10.494, 1.786, 19.021], [0.97, 6.636, 15.475], [5.207, 8.98, 19.059], [7.864, 1.78, 24.134], [10.524, 10.534, 23.031], [3.907, 3.527, 24.514], [6.397, 10.451, 18.435], [9.07, 1.761, 20.447], [6.387, 5.283, 22.744], [6.717, 3.535, 24.559], [1.465, 7.029, 24.559], [4.737, 6.967, 20.704], [9.157, 3.533, 24.499], [1.684, 10.518, 15.358], [3.858, 5.278, 22.558], [8.748, 5.387, 20.365], [1.14, 1.783, 22.749], [6.718, 7.033, 24.558], [7.653, 8.556, 18.528], [2.766, 3.561, 14.361], [5.728, 2.017, 15.758], [4.92, 1.021, 14.137], [3.408, 10.041, 14.187], [4.518, 9.522, 10.809], [1.782, 5.251, 14.495], [2.17, 6.39, 17.148], [3.894, 4.237, 16.042], [5.717, 8.036, 16.082], [6.28, 9.742, 16.565], [9.634, 5.578, 12.913], [7.383, 2.107, 17.714], [1.109, 2.988, 10.125], [8.756, 8.51, 16.753], [7.381, 7.288, 15.686], [7.92, 3.407, 20.341], [6.38, 3.574, 18.958], [2.54, 3.434, 20.895], [3.148, 7.931, 12.457], [7.83, 0.214, 19.916], [10.312, 7.071, 12.146], [6.472, 6.089, 11.927], [3.894, 5.676, 17.164], [6.307, 7.193, 19.135], [7.866, 5.623, 15.036], [9.211, 0.208, 11.428], [7.395, 4.119, 15.948], [9.7, 5.881, 14.779], [3.942, 2.452, 17.098], [5.224, 6.916, 17.492]]}, "run_times": ["melt and quench of 2 cells with the learned potential PET-MAD, 64 runs (174 atoms): 2,272 to 5,808 s each on 4 vCPUs (AMD EPYC, Intel Xeon).", "r²SCAN relaxation, 127 runs (174 atoms): 98 to 1,355 s each on 16 vCPUs (AMD EPYC, Intel Xeon).", "HSE06 single point, 4 runs (174 atoms): 565 to 763 s each on 16 vCPUs (AMD EPYC)."]}